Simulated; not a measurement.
{"formula": "CeFeGeH2", "space_group": "P6_3/mmc", "property": "band gap", "method": {"name": "HSE06, without phonons or spin–orbit coupling", "program": "dft", "known_error": "In our tests HSE06 closed several narrow gaps, of up to 0.3 eV, and an optical one of 0.75 eV. A zero can also be false where the real crystal has a lower symmetry."}, "notes": ["The run keeps the crystal's symmetry, so it could miss a gap that needs orbitals or charges to order.", "The remaining notes are on the crystal's structure and ground state.", "r²SCAN leaves the 4f electron of trivalent Ce at the Fermi level, which can make an insulator a metal. A partly filled 4f shell has several states in r²SCAN, and a calculation can end in one that is up to 0.1 eV per atom above the lowest.", "r²SCAN can give a metal moments that are too large, or that the real one lacks, and can choose the wrong order."], "caution": "The crystal's structure or ground state is in some doubt; see the notes after the results.", "structure": {"cell": {"a": 4.177, "c": 8.656}, "sites": [["Ce", "2a", 0, 0, 0], ["Fe", "2c", "1/3", "2/3", 0.25], ["Ge", "2d", "1/3", "2/3", 0.75], ["H", "4f", "1/3", "2/3", 0.0616]], "relaxed_in": "r²SCAN", "starting_structure": "a calculated one, made by putting other elements into a structure from the Materials Project or the Crystallography Open Database and relaxing it with the learned potential PET-OMat"}, "values": {"band_gap_eV": 0.0}, "ground_state": {"method": "r²SCAN", "program": "dft", "energy_above_hull_meV_per_atom": 34, "band_gap_eV": 0.0, "magnetic_order": "antiferromagnetic"}, "notes_on_the_results": {"notes": ["The remaining notes are on the crystal's structure and ground state.", "In its magnetic order, a distortion strains the crystal by up to 1.0% and shifts atoms by up to 0.06 Å, which is averaged out in the structure that is given."]}, "run_times": {"this_property": ["HSE06 single point with band energies (20 atoms, 72 k-points, bands at 12 k-points, spin-polarised): 47 min on 16 vCPUs (Intel Xeon).", "HSE06 single point with band energies (20 atoms, 72 k-points, bands at 12 k-points, spin-polarised): 21 min on 32 vCPUs (Intel Xeon).", "PBEsol+U single point, 2 runs (20 atoms, 8 k-points, spin-polarised): 34 s to 2.8 min each on 4 vCPUs (Intel Xeon).", "PBEsol+U search for the lowest filling of the orbitals (20 atoms, 8 k-points, spin-polarised, light settings): 4.9 min on 4 vCPUs (Intel Xeon).", "Together these used 24 vCPU-hours."]}}